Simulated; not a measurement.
{"formula": "Na2CeF6", "space_group": "P321", "property": "band gap", "method": {"name": "HSE06, without phonons or spin–orbit coupling, but for the values that name the coupling", "program": "dft", "known_error": "In our three tests on gaps that end in an empty f level, HSE06 without spin–orbit coupling lay 0 to 1.1 eV above the measured optical gap."}, "notes": ["HSE06's band edges were sought on its k-mesh, at points where the ground state's bands lie at or near their edges, and where its own levels pointed to a narrower gap. So a place that symmetry doesn't fix is usually taken from those bands, and is only rough.", "The change that spin–orbit coupling makes to the gap is from HSE06 made self-consistent with it.", "Coordinates of k are in the reciprocal axes of the conventional cell."], "structure": {"cell": {"a": 5.916, "c": 3.707}, "sites": [["Na", "2d", "1/3", "2/3", 0.4408], ["Ce", "1a", 0, 0, 0], ["F", "3e", 0.6281, 0, 0], ["F", "3f", 0.2521, 0, 0.5]], "relaxed_in": "r²SCAN", "starting_structure": "a calculated one from the Materials Project"}, "values": {"band_gap_eV": 4.45, "gap_type": "indirect", "valence_top_at": "near k = (0, 0.5, 0.36)", "conduction_bottom_at": "A", "least_direct_gap_eV": 4.49, "least_direct_gap_at": "near k = (0, 0.5, 0.36)", "band_gap_with_spin_orbit_eV": 4.33, "gap_type_with_spin_orbit": "indirect, but nearly direct", "conduction_bottom_with_spin_orbit_at": "L", "least_direct_gap_with_spin_orbit_eV": 4.34}, "ground_state": {"method": "r²SCAN", "program": "dft", "energy_above_hull_meV_per_atom": 0, "band_gap_eV": 2.7, "magnetic_order": "none"}, "run_times": {"this_property": ["HSE06 single point with band energies (9 atoms, 96 k-points, bands at 4 k-points): 30 s on 16 vCPUs (AMD EPYC).", "r²SCAN+SOC single point with band energies (9 atoms, 72 k-points, with a search for the band edges over many further k-points): 29 s on 16 vCPUs (AMD EPYC).", "HSE06+SOC single point with band energies (9 atoms, 96 k-points, bands at 2 k-points): 90 s on 16 vCPUs (Intel Xeon).", "Together these used 40 vCPU-minutes."]}}